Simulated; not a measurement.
{"formula": "Na2AgPuBr8", "space_group": "P2/m", "property": "band gap", "method": {"name": "HSE06, without phonons or spin–orbit coupling", "program": "dft", "known_error": "We have no test on such magnets, and in our tests on four magnetic dioxides of actinides HSE06 missed the measured gap by 0.3 eV on average."}, "notes": ["Whether the gap is direct is judged in the zone of the magnetic cell, which is twice as large as the crystal's primitive cell and folds its bands.", "HSE06 with spin–orbit coupling isn't set up here for magnets.", "Spin–orbit coupling, which is left out, splits a partly filled f shell, and may change this gap markedly.", "The remaining notes are on the crystal's structure and ground state.", "A partly filled 5f shell has several states in r²SCAN, and a calculation can end in one that is up to 0.1 eV per atom above the lowest, with another gap and another ranking of the magnetic orders.", "r²SCAN puts the filled 5f levels of plutonium too high and the empty ones too low, which can close a gap.", "Without a U, r²SCAN+rVV10 can turn an insulating oxide or halide with moments into a metal.", "r²SCAN+rVV10 can give a metal moments that are too large, or that the real one lacks, and can choose the wrong order."], "caution": "The crystal's structure or ground state is in some doubt; see the notes after the results.", "structure": {"cell": {"a": 6.463, "b": 8.414, "c": 6.724, "beta": 93.7}, "sites": [["Na", "2i", 0, 0.2386, 0], ["Ag", "1g", 0.5, 0, 0.5], ["Pu", "1h", 0.5, 0.5, 0.5], ["Br", "2m", 0.2691, 0, 0.175], ["Br", "2n", 0.2546, 0.5, 0.1529], ["Br", "4o", 0.2609, 0.2585, 0.6469]], "relaxed_in": "r²SCAN+rVV10", "starting_structure": "a calculated one from the Alexandria database"}, "values": {"band_gap_eV": 0.72, "gap_type": "indirect", "least_direct_gap_eV": 0.91, "band_gap_with_spin_orbit_eV": null}, "ground_state": {"method": "r²SCAN+rVV10", "program": "dft", "energy_above_hull_meV_per_atom": 60, "band_gap_eV": 0.0, "band_gap_with_spin_orbit_eV": 0.0, "magnetic_order": "antiferromagnetic", "kind_of_order_is_decided_in_this_method": false}, "notes_on_the_results": {"notes": ["The structure was relaxed as a metal's, since r²SCAN+rVV10 leaves it no gap.", "The remaining notes are on the crystal's structure and ground state.", "The ground state's moments on plutonium are the spins alone, without the orbital moments that spin–orbit coupling brings. The real moments on plutonium, and their order, may be quite different, or they may vanish.", "The magnetic order is undecided, since the lowest states are too close to rank with confidence.", "Spin–orbit coupling takes the ground state's density of states at the Fermi level from 0.21 to 0.14 per eV per atom."]}, "run_times": {"this_property": ["HSE06 single point with band energies, 3 runs (24 atoms, 12 k-points, spin-polarised): from 11 min to 20 min (both of those: bands at 6 k-points) on 32 vCPUs (Intel Xeon), summing to 45 min.", "PBEsol+U single point, 2 runs (24 atoms, 4 k-points, spin-polarised): 28 to 43 s each on 4 vCPUs (Intel Xeon).", "PBEsol+U search for the lowest filling of the orbitals (24 atoms, 4 k-points, spin-polarised, light settings): 2.2 min on 4 vCPUs (Intel Xeon).", "Together these used 24 vCPU-hours."]}}